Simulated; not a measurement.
{"formula": "LiNp2MoO8", "space_group": "Cmmm", "property": "magnetic ground state among collinear orders", "method": {"name": "r²SCAN", "program": "dft", "known_error": "On compounds of Ce, Yb and the actinides in our tests, it told rightly whether a magnet has a net moment or is an antiferromagnet in 29 of 41, and gave moments to 30 of 43 that have no magnetic order."}, "notes": ["The moments are spins alone, and a site's is that within a sphere whose radius is about 0.4 of its atom's shortest bond.", "A label such as O1 counts that element's sites, in the structure's order.", "The values with spin–orbit coupling rest on a further run, with no atom moved and the spins started along c. All the others leave it out. A small change in an actinide's spin doesn't show that the coupling matters little.", "A partly filled 5f shell has several states in r²SCAN, and a calculation can end in one that is up to 0.1 eV per atom above the lowest, with another gap and another ranking of the magnetic orders.", "The moments on neptunium are the spins alone, without the orbital moment, which opposes the spin and is usually as large or larger. The real moments on neptunium, and their order, may be quite different, or they may vanish.", "This is the lowest state found from 22 collinear starts.", "r²SCAN puts the filled 5f levels of neptunium too high and the empty ones too low, so the real gap may be much wider than r²SCAN's, as it was by 1.5 to 2 eV in our tests of three dioxides.", "The ground state's two gaps alone don't show whether spin–orbit coupling has inverted the bands."], "values": {"magnetic_order": "antiferromagnetic", "kind_of_order_is_decided_in_this_method": null, "net_moment_μB_per_formula_unit": 0.0, "site_moments_μB": {"Np": [2.14, -2.14], "O1": [0.1, -0.1]}, "with_spin_orbit": {"sizes_of_spin_moments_μB": {"Np": 2.0}}, "without_it_on_the_same_k_points": {"sizes_of_spin_moments_μB": {"Np": 2.14}}, "list_of_orders": null}, "structure": {"cell": {"a": 6.954, "b": 6.692, "c": 6.878}, "sites": [["Li", "2a", 0, 0, 0], ["Np", "4l", 0, 0.5, 0.2459], ["Mo", "2d", 0, 0, 0.5], ["O", "4i", 0, 0.3074, 0], ["O", "4j", 0, 0.2949, 0.5], ["O", "8o", 0.1859, 0, 0.2988]], "relaxed_in": "r²SCAN", "starting_structure": "a calculated one from the Alexandria database"}, "ground_state": {"method": "r²SCAN", "program": "dft", "energy_above_hull_meV_per_atom": 159}, "notes_on_the_results": {"notes": ["Spins are parallel out to 3.38 Å, and opposed in all of the Np–Np pairs at 3.50 Å and in half at 4.83 Å. The spins form (111) layers 2.0 Å apart, two up and two down.", "The runs that ranked the magnetic orders may have filled the f orbitals differently, so their differences in energy aren't given. Another order may be as low or lower, so the one that is given isn't established.", "A run with spin–orbit coupling can settle in several states, so it was started both afresh and from the saved density of a run without the coupling. The start from the density gives the values with the coupling, since it ended 110 meV per Np atom below the fresh start, which had a gap of 0.08 eV. These starts can't rule out a still lower state. Each run that read the density was on the DFT code, and its time includes a repeat of the run that saved it."]}}